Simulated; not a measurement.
{"formula": "GeSi", "space_group": "F-43m", "property": "point defect", "of": {"defect": "H on Ge's site"}, "method": {"name": "r²SCAN supercell at one k-point, searched from several starting structures in PBEsol, corrected for its size, and set against HSE06's band edges, with the energies of the states that are stable or nearly so from a larger supercell of 128 atoms", "program": "VASP 6.6.1, with our DFT code for the band edges and the permittivity, and pydefect 0.10.1 for the correction", "known_error": "This sort of defect wasn't checked systematically, but donors' levels deeper than 0.1 eV were 0.4 eV from measured ones on average, and anion vacancies' 0.6 eV; formation energies were 0.5 eV off for Schottky and Frenkel pairs, nearly all in halides, and a like calculation of neutral oxygen vacancies was 0.8 eV off; those tests had no larger supercell."}, "notes": ["H₂ is taken as no richer than at 1000 K and 1 bar, and all else is at 0 K.", "Only the nearest neighbours are listed, so longer bonds may be left out."], "caution": "Some of these results are doubtful; see the notes after them.", "structure": {"cell": {"a": 5.545}, "sites": [["Ge", "4a", 0, 0, 0], ["Si", "4c", 0.25, 0.25, 0.25]], "relaxed_in": "r²SCAN", "starting_structure": "a calculated one from the Materials Project"}, "values": {"host_band_gap_eV": 1.1, "stable_charges": null, "transition_levels": [{"charges": "+1/0", "above_valence_band_eV": null, "below_conduction_band_eV": null}, {"charges": "0/-1", "above_valence_band_eV": 0.53, "below_conduction_band_eV": 0.57}, {"charges": "-1/-3", "above_valence_band_eV": null, "below_conduction_band_eV": null}], "formation_energy_with_fermi_level_at_valence_band_top_eV": {"+1": null, "0": 3.81, "-1": 4.34, "-2": 5.54, "-3": 6.46}, "formation_energy_with_fermi_level_in_mid_gap_eV": 3.79, "growth_for_these_energies": {"favours_the_defect": "most", "chemical_potentials_from_elements_at_0_K_eV": {"H": -0.71, "Ge": 0.0}, "in_equilibrium_with": ["the phases into which the crystal would decompose, in its place", "elemental Ge", "H₂ gas at 1000 K and 1 bar"]}, "unpaired_electrons": {"+1": 0, "0": 1, "-1": 0, "-3": 0}}, "ground_state": {"method": "r²SCAN", "program": "our DFT code", "energy_above_hull_meV_per_atom": 13, "magnetic_order": "none"}, "notes_on_the_results": {"notes": ["Charges from +3 to −3 were calculated, in a supercell of 54 atoms whose images lie 11.8 Å apart. There, at one mean-value k-point, away from Γ, VASP relaxed 26 defect structures with PBEsol, and then, with r²SCAN, the best at each charge that the defect held. A relaxation stops, often at its first step in the second functional, once it is predicted to gain under 4 meV more in the first or 8 meV in the second, and that gain is counted. One that runs out of steps may have up to 50 meV left. The size correction (after Kumagai and Oba) uses a static permittivity of 13.0.", "Aligned by the mean electrostatic potential, HSE06's valence-band top lies 0.20 eV below r²SCAN's, and its conduction-band bottom 0.13 eV above r²SCAN's, whose gap is 0.78 eV with the supercell's settings. Unless it is said below, a deep level stays put while those edges move, so its depth changes by that edge's shift.", "With r²SCAN, VASP also relaxed the states that are stable or nearly so in a larger supercell, of 128 atoms whose images lie 15.7 Å apart, and corrected them likewise. That changed their energies by +0.21 eV at +1, +0.16 eV at 0, +0.17 eV at −1, +0.13 eV at −2 and +0.20 eV at −3. The results include those changes, while the structures, the relaxation that follows a capture and any other state's energy are the first cell's. Counting from the valence-band top, the first cell alone gave (+1/0) at 0.21 eV; (0/−1) at 0.52 eV; (−1/−3) at 1.04 eV. Not all of that is settled. A still larger cell might move the formation energy by up to as much again, either way.", "At a charge of +1, it has 1 Si at 1.49 Å, where Ge had 4 Si at 2.40 Å (of which 3 Si are now 2.84 to 2.99 Å away), and lies 1.0 Å off the site. At a charge of 0, with one unpaired electron and 36% of the atoms' spin on one Si, it has 1 Si at 1.49 Å, where Ge had 4 Si at 2.40 Å (of which 3 Si are now 2.63 to 2.90 Å away), and lies 1.0 Å off the site. At a charge of −1, it has 2 Si at 1.53 to 2.22 Å, where Ge had 4 Si at 2.40 Å (of which 2 Si are now 2.82 to 2.86 Å away), and lies 1.1 Å off the site. At a charge of −3, it has 3 Si at 1.50 to 2.50 Å, where Ge had 4 Si at 2.40 Å (of which 1 Si is now 2.79 Å away), and lies 1.1 Å off the site, and one Si atom has moved 0.9 Å towards the defect's site.", "These energies put the crystal 13 meV per atom above its competing phases of other formulas, which is within the functional's error, so it is taken as level with them, which narrows the chemical potentials' range or fixes them.", "No figures are given for its capture of an electron at a charge of 0, since this study doesn't settle them.", "This method gives each carrier all of its band edge's move from r²SCAN to HSE06, or none of it, though a carrier may really take a part. Carriers that several atoms near the defect share, or that spread widely only in the larger supercell, are given none, which may leave the calculated state too low at a charge of +1 and 0. Carriers in a wide orbital are given all of it, which raises the calculated state by 0.2 eV at a charge of −2, and may be too much. So the energy at a charge of +1 turns on that, and isn't settled. That leaves the list of stable charges and the levels (+1/0) and (−1/−3) unsettled.", "These numbers aren't settled, and are only for information. The charges that came out stable are +1, 0, −1 and −3. With the Fermi level at the valence-band top, the formation energy came out at 3.66 eV at a charge of +1. Counted from the valence-band top, the runs put the level (+1/0) at 0.16 eV and the level (−1/−3) at 1.06 eV.", "Another form of this crystal is 5 meV per atom lower, so this one may be unstable to a distortion that this supercell can't hold.", "The remaining notes are on the crystal's structure and ground state.", "At its size, the gap in r²SCAN is typically 20 to 40% too narrow, by our tests, and can be under half the real one."]}, "run_times": {"this_property": ["Our DFT code, r²SCAN single point (2 atoms, 6×6×6 k-mesh): 2 s on 4 vCPUs (AMD EPYC 9R05).", "Our DFT code, HSE06 single point with band energies (2 atoms, 7×7×7 k-mesh, bands at 3 k-points): 6 s on 16 vCPUs (AMD EPYC).", "Our DFT code, r²SCAN single point with band energies (2 atoms, 432 k-points, bands at 4 k-points): 3 s on 4 vCPUs (Intel Xeon 6975P-C).", "Our DFT code, r²SCAN DFPT Γ-point phonons, permittivity and Born charges with their ground state (2 atoms, 7×7×7 k-mesh, 10×10×10 k-mesh for the density and further k-points of its own for the field's response): 12 s on 4 vCPUs (Intel Xeon 6975P-C).", "pydefect, finite-size charge corrections, 33 runs: 1 to 4 s each on 4 vCPUs, summing to 70 s.", "Its runs, timed or not, include those on the perfect crystal, and any on an element, but not those behind its hull of competing phases."]}}